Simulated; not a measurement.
{"formula": "ZrPdZn2", "space_group": "F-43m", "property": "optical response and colour of a metal", "method": {"name": "r²SCAN", "program": "dft", "known_error": "In our tests on 21 metals, its reflectance near 633 nm missed the measured one by 4 percentage points in the median, but by 19 to 28 in copper, TiN and AuAl₂, and in an earlier test by 38 in VN."}, "notes": ["The spectrum is that of independent particles, without local fields or spin–orbit coupling. The free electrons' damping isn't calculated, but taken as 0.1 eV. The transitions between bands are smeared by 0.1 eV, and their lifetimes, which would smooth peaks and dips, are left out.", "A reflectance is a flat surface's at normal incidence, and the colour is that of its mirror reflection in daylight. They and ε are means over polarisations. The film is free-standing and has that mean ε, and the sunlight is AM1.5G. The sphere is far smaller than the wavelength, and a value for a range is a mean over photon energy.", "The lowest plasmon is taken as the first energy at which ε₁ rises through zero with an ε₂ under 2, or under 5 if that zero is sharp. The strongest peak of energy loss can lie far higher. Over 8 eV ε₁ often grazes zero, so the plasmon can be many eV wide, and another zero could have counted. Its energy hasn't been tested against measurement."], "structure": {"cell": {"a": 6.357}, "sites": [["Zr", "4a", 0, 0, 0], ["Pd", "4c", 0.25, 0.25, 0.25], ["Zn", "4b", 0.5, 0.5, 0.5], ["Zn", "4d", 0.75, 0.75, 0.75]], "relaxed_in": "r²SCAN", "starting_structure": "a calculated one from the Open Quantum Materials Database"}, "values": {"unscreened_plasma_energy_of_free_electrons_eV": 3.62, "lowest_plasmon_eV": 13.88, "interband_onset_eV": 0.39, "reflectance_percent": {"450 nm": 45, "550 nm": 43, "633 nm": 52, "650 nm": 54}, "permittivity_at_633_nm": {"ε1": -1.8, "ε2": 15}, "interband_ε2": {"0.5 eV": 6.2, "0.75 eV": 37, "1 eV": 41, "1.25 eV": 33, "1.5 eV": 28, "2 eV": 14, "3 eV": 11, "5 eV": 15}, "plasmonic_quality_−ε1/ε2_at_633_nm": 0.12, "colour_CIELAB": {"L*": 73, "a*": 4, "b*": 1, "C*": 4}, "sunlight_absorbed_by_an_opaque_piece_percent": 47, "daylight_through_a_10_nm_film_percent": 31, "absorption_of_a_small_sphere_in_water_um2_per_um3": {"400 to 700 nm": 16, "700 to 1350 nm": 4.6}, "mean_interband_ε2_from_800_to_2500_nm": 32}, "ground_state": {"method": "r²SCAN", "program": "dft", "energy_above_hull_meV_per_atom": 33, "magnetic_order": "none"}, "notes_on_the_results": {"notes": ["The mean ε₁ first rises through zero at 0.49 eV, but with an ε₂ of 16 that is too damped to count as a plasmon. The lowest zero that is sharp, or has little loss, is the plasmon at 13.88 eV.", "Up to 8 eV, the mean ε₂ of the transitions between bands has local peaks of 43 at 0.9 eV, 16 at 3.9 eV and 15 at 5.1 eV. It first reaches 1 at 0.39 eV. A clear window, in which it stays under 1 just above the plasmon, is looked for only where the plasmon lies under 5 eV.", "Between 0.5 and 5 eV, a small sphere of it in water absorbs with its most prominent peak at 4.28 eV, where its cross-section for each volume is 37 μm² per μm³ and ε is 0.77 + 11i. The sphere's plasmon needs ε₁ near −3.5 and a small ε₂."]}, "run_times": {"this_property": ["r²SCAN single point with independent-particle optics (4 atoms, 1,024 k-points, 58 bands, k·p interpolation between the k-points): 26 s on 4 vCPUs (AMD EPYC)."]}}